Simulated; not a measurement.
{"formula": "GdPd3", "space_group": "Pm-3m", "property": "relaxed structure and ground state", "method": {"name": "optB86b-vdW", "program": "VASP 6.6.1", "in_general": "The crystal is relaxed with density functional theory in VASP, a plane-wave PAW code, using optB86b-vdW, a nonlocal van der Waals functional, with spin. DFT starts from a learned potential's guess (PET-MAD or PET-OMat) where that lies near the starting structure, and from the starting structure too where the guess goes far. A few collinear magnetic orders are tried wherever a moment survives, and the relaxation keeps the starting symmetry unless such an order lowers it. All this is at 0 K, for perfectly ordered crystals, without zero-point energy, spin–orbit coupling or a Hubbard U. VASP gives the energies, forces and stresses, and our own optimiser moves the atoms and the cell, with the stress corrected for the finite cutoff."}, "caution": "Some of these results are doubtful; see the notes after them.", "values": {"volume_Å3_per_atom": 17.3, "density_g_per_cm3": 11.43, "formation_energy_eV_per_atom": -0.868, "band_gap_eV": 0.0, "magnetic_order": "antiferromagnetic", "net_spin_moment_μB_per_formula_unit": 0.0, "largest_atomic_spin_moment_μB": 6.93}, "structure": {"cell": {"a": 4.105}, "sites": [["Gd", "1a", 0, 0, 0], ["Pd", "3c", 0, 0.5, 0.5]], "relaxed_in": "optB86b-vdW", "starting_structure": "a measured one from the Crystallography Open Database", "before_relaxation": {"space_group": "Pm-3m", "cell": {"a": 4.08}, "sites": [["Gd", "1a", 0, 0, 0], ["Pd", "3c", 0, 0.5, 0.5]]}}, "measured": ["Measured at an unlisted temperature: a = 4.080 Å (Pramana, Journal of Physics 22, 329, 1984; COD 1522422). The relaxed volume is 1.9% larger."], "notes_on_the_results": {"notes": ["Relaxed GdPd₃: space group Pm-3m, 4 atoms in the primitive cell, 17.30 Å³ per atom, 11.43 g/cm³", "Neighbours: Gd has 12 Pd at 2.90 Å [cuboctahedron]. Pd has 4 Gd at 2.90 Å and 8 Pd at 2.90 Å [cuboctahedron].", "Formation energy: −0.868 eV per atom, from hcp Gd (space group P6_3/mmc, antiferromagnetic in optB86b-vdW, unlike the real metal) and fcc Pd (space group Fm-3m, ferromagnetic in optB86b-vdW, unlike the real metal).", "Magnetism: undecided, since the lowest states are too close to rank with confidence. One has a net moment of 7.1 μB per formula unit, and the results here are for another, which is antiferromagnetic, with no net moment. Spins are opposed in all of the Gd–Gd pairs at 4.11 Å and in none at 5.81 Å. The spins form alternating (111) layers, 2.4 Å apart. The moments within atomic spheres, whose radii are about 0.4 of each atom's shortest bond and so grow with it, are Gd ±6.93 μB.", "This is the lowest state found from four collinear starts. On the structure relaxed from parallel spins, rougher runs with fewer k-points give the states these energies in meV per Gd, by the share of Gd–Gd pairs that are opposed: this order (all at 4.11 Å), −2.2; 2/3 at 4.11 Å, −0.1; parallel, 0; 1/3 at 4.11 Å, +1.2. With the full k-points, and relaxed only where that promised a gain, this state lies 2.9 meV per Gd below parallel spins. Relaxing this order promised next to no gain, so its structure is the one to which the parallel start relaxed.", "Band gap (optB86b-vdW): none, so it is a metal. The density of states at the Fermi level, averaged over about 0.1 eV, is 0.35 per eV per atom."]}, "run_times": {"this_calculation": ["VASP, optB86b-vdW single point, 7 runs (spin-polarised): from 30 s (4 atoms, 54 k-points, light settings) to 3.6 min (8 atoms, 9×9×9 k-mesh) on 16 vCPUs (AMD EPYC), summing to 12 min.", "The learned potential PET-OMat, finite-difference Hessian to precondition DFT's relaxation, 2 runs (4 atoms): 9 to 10 s each on 4 vCPUs (AMD EPYC).", "VASP, optB86b-vdW relaxation, 2 runs (4 atoms, spin-polarised, 3 steps): 91 s (7×7×7 k-mesh) and 3.8 min (1,458 k-points) on 16 vCPUs (AMD EPYC).", "VASP, optB86b-vdW single point with band energies (8 atoms, 9×9×9 k-mesh, bands at 47 k-points, spin-polarised): 5.6 min on 16 vCPUs (AMD EPYC).", "Together these used 6.0 vCPU-hours."]}}